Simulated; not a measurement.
{"formula": "Y4PdAl", "space_group": "F-43m", "property": "electric field gradients and quadrupole couplings", "method": {"name": "r²SCAN", "program": "our DFT code", "known_error": "In our tests on 74 crystals, 83 quadrupole couplings of various elements lay typically 10% from the measured ones, and within 25% four times in five, though small ones can be far off."}, "notes": ["The gradients are for atoms at rest. Vzz is the tensor's principal value of largest size. A coupling is the size of eQVzz/h, for the isotope's tabulated quadrupole moment Q (Stone, IAEA, INDC(NDS)-0833, 2021). A site's number counts its element's sites in the structure's order.", "The gradient at Pd is what is left of large parts that cancel. In our repeats of gradients over 0.3 × 10²¹ V/m² that passed our other checks, our DFT code's and VASP's sizes differed by over a quarter at 3 of 36 sites of Pd and 12 of 55 of Pt."], "caution": "Some of these results are doubtful; see the notes after them.", "values": {"sites": {"Y1": {"Vzz_1e21_V_per_m2": -0.36, "asymmetry": 0.0}, "Y2": {"Vzz_1e21_V_per_m2": 1.76, "asymmetry": 0.44}, "Y3": {"Vzz_1e21_V_per_m2": -5.58, "asymmetry": 0.16}, "Pd": {"Vzz_1e21_V_per_m2": 14.8, "asymmetry": 0.0, "isotope": "105Pd", "quadrupole_coupling_size_MHz": 237, "highest_NQR_line_MHz": 71.1}, "Al": {"Vzz_1e21_V_per_m2": 1.44, "asymmetry": 0.0, "Vzz_axis": "along ⟨111⟩", "isotope": "27Al", "quadrupole_coupling_size_MHz": 5.09, "highest_NQR_line_MHz": 1.53}}}, "structure": {"cell": {"a": 13.625}, "sites": [["Y", "16e", 0.1054, 0.1054, 0.1054], ["Y", "24f", 0.3149, 0, 0], ["Y", "24g", 0.5576, 0.25, 0.25], ["Pd", "16e", 0.8946, 0.8946, 0.8946], ["Al", "16e", 0.3282, 0.3282, 0.3282]], "relaxed_in": "r²SCAN", "starting_structure": "a guess, made by putting other elements into another crystal's structure, and relaxing or resizing it with learned potentials"}, "ground_state": {"method": "r²SCAN", "program": "our DFT code", "energy_above_hull_meV_per_atom": 0, "magnetic_order": "none"}, "notes_on_the_results": {"notes": ["Among the atoms of Al, Vzz lies along 4 different directions.", "By Löwdin's projections, Al's p orbital along the axis of Vzz holds 0.74 electrons, and the two across it 0.90 each on average. These counts move charge from anions to cations, so they compare only between sites with like neighbours, and to about 0.03 electron. In our tests an imbalance of under 0.2 electron followed the gradient poorly.", "At Y1, Y2, Y3 and Pd, a coarser mesh of k-points may change the gradient by up to a quarter, or by 0.04 × 10²¹ V/m² where it is small."]}, "run_times": {"this_property": ["Our DFT code, r²SCAN single point with electric field gradients (24 atoms, 7×7×7 k-mesh): 15 s on 16 vCPUs (AMD EPYC).", "Our DFT code, r²SCAN single point with electric field gradients (24 atoms, 5×5×5 k-mesh): 36 s on 4 vCPUs (AMD EPYC).", "Our DFT code, r²SCAN single point (24 atoms, 5×5×5 k-mesh): 51 s on 4 vCPUs (AMD EPYC).", "Together these used 9.8 vCPU-minutes."]}}